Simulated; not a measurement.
{"formula": "Ba2Pd4SbAs3", "space_group": "P-4m2", "property": "electric field gradients and quadrupole couplings", "method": {"name": "r²SCAN", "program": "dft", "known_error": "In our tests on 74 crystals, 83 quadrupole couplings of various elements lay typically 10% from the measured ones, and within 25% four times in five, though small ones can be far off."}, "notes": ["The gradients are for atoms at rest. Vzz is the tensor's principal value of largest size. A coupling is the size of eQVzz/h, for the isotope's tabulated quadrupole moment Q (Stone, IAEA, INDC(NDS)-0833, 2021). A site's number counts its element's sites in the structure's order.", "Spin–orbit coupling is left out, which can move the gradients at and beside Sb. In our tests it moved some heavy elements' by next to nothing, and Bi's in Bi₂Se₃ by over half."], "caution": "Some of these results are doubtful; see the notes after them.", "values": {"sites": {"Ba": {"Vzz_1e21_V_per_m2": -1.26, "asymmetry": 0.92, "isotope": "137Ba", "quadrupole_coupling_size_MHz": 7.18, "highest_NQR_line_MHz": 4.06}, "Pd1": {"Vzz_1e21_V_per_m2": null}, "Pd2": {"Vzz_1e21_V_per_m2": null}, "Pd3": {"Vzz_1e21_V_per_m2": null}, "Sb": {"Vzz_1e21_V_per_m2": -24.3, "asymmetry": 0.0, "isotope": "121Sb", "quadrupole_coupling_size_MHz": 319, "highest_NQR_line_MHz": 95.7}, "As1": {"Vzz_1e21_V_per_m2": -15.1, "asymmetry": 0.0, "Vzz_axis": "along c", "isotope": "75As", "quadrupole_coupling_size_MHz": 114, "highest_NQR_line_MHz": 56.9}, "As2": {"Vzz_1e21_V_per_m2": 3.13, "asymmetry": 0.31, "Vzz_axis": "along c (towards a neighbouring Pd)", "isotope": "75As", "quadrupole_coupling_size_MHz": 23.6, "highest_NQR_line_MHz": 12.0}}}, "structure": {"cell": {"a": 4.585, "c": 10.451}, "sites": [["Ba", "2g", 0, 0.5, 0.2411], ["Pd", "1a", 0, 0, 0], ["Pd", "1b", 0.5, 0.5, 0], ["Pd", "2g", 0, 0.5, 0.6294], ["Sb", "1c", 0.5, 0.5, 0.5], ["As", "1d", 0, 0, 0.5], ["As", "2g", 0, 0.5, 0.8793]], "relaxed_in": "r²SCAN", "starting_structure": "a calculated one from the Alexandria database"}, "ground_state": {"method": "r²SCAN", "program": "dft", "energy_above_hull_meV_per_atom": 40, "magnetic_order": "none"}, "notes_on_the_results": {"notes": ["In 10²¹ V/m², Vzz comes out as +2.74 (asymmetry 0.00) at Pd1, +2.5 (asymmetry 0.00) at Pd2 and −2.11 (asymmetry 0.22) at Pd3. That isn't given as a value, since it's what is left of large parts that cancel, on which our codes have disagreed.", "By Löwdin's projections, As1's p orbital along the axis of Vzz holds 1.31 electrons, and the two across it 1.09 each on average; As2's p orbital along the axis of Vzz holds 1.20 electrons, and the two across it 1.23 each on average. These counts move charge from anions to cations, so they compare only between sites with like neighbours, and to about 0.03 electron. In our tests such counts followed large changes of a gradient, but not always those of about 10%.", "At Ba and Sb, a coarser mesh of k-points may change the gradient by up to a quarter, or by 0.04 × 10²¹ V/m² where it is small.", "Where the asymmetry is near 1, Vzz's sign and axis say little."]}, "run_times": {"this_property": ["r²SCAN single point with electric field gradients (10 atoms, 1,800 k-points): 21 s on 16 vCPUs (AMD EPYC).", "r²SCAN single point with electric field gradients (10 atoms, 800 k-points): 98 s on 4 vCPUs (Intel Xeon).", "r²SCAN single point (10 atoms, 384 k-points): 73 s on 4 vCPUs (Intel Xeon).", "Together these used 17 vCPU-minutes."]}}